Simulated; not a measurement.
{"formula": "Sr2MgNpO6", "space_group": "P2_1/c", "property": "magnetic ground state among collinear orders", "method": {"name": "r²SCAN", "program": "dft", "known_error": "On compounds of Ce, Yb and the actinides in our tests, it told rightly whether a magnet has a net moment or is an antiferromagnet in 29 of 41, and gave moments to 30 of 43 that have no magnetic order."}, "notes": ["The moments are spins alone, and a site's is that within a sphere whose radius is about 0.4 of its atom's shortest bond.", "A label such as O1 counts that element's sites, in the structure's order.", "The values with spin–orbit coupling rest on a further run, with no atom moved and the spins started along c. All the others leave it out. A small change in an actinide's spin doesn't show that the coupling matters little.", "A partly filled 5f shell has several states in r²SCAN, and a calculation can end in one that is up to 0.1 eV per atom above the lowest, with another gap and another ranking of the magnetic orders.", "The moments on neptunium are the spins alone, without the orbital moment, which opposes the spin and is usually as large or larger. The real moments on neptunium, and their order, may be quite different, or they may vanish.", "r²SCAN puts the filled 5f levels of neptunium too high and the empty ones too low, so the real gap may be much wider than r²SCAN's, as it was by 1.5 to 2 eV in our tests of three dioxides.", "With spin–orbit coupling a gap in r²SCAN is usually too narrow, so it needn't be nearer the real one than the gap without."], "caution": "Some of these results are doubtful; see the notes after them.", "values": {"magnetic_order": "antiferromagnetic", "kind_of_order_is_decided_in_this_method": false, "net_moment_μB_per_formula_unit": 0.0, "site_moments_μB": {"Np": [1.0, -1.0], "O1": [0.04, -0.04], "O2": [0.04, -0.04], "O3": [0.04, -0.04]}, "with_spin_orbit": {"sizes_of_spin_moments_μB": {"Np": 0.94}}, "without_it_on_the_same_k_points": {"sizes_of_spin_moments_μB": {"Np": 1.0}}, "list_of_orders": [{"order": "the ground state's order (spins opposed in 2/3 of the Np–Np pairs at 5.77 Å)", "energy_meV_per_magnetic_atom": -0.4}, {"order": "spins opposed in half of the Np–Np pairs at 5.77 Å", "energy_meV_per_magnetic_atom": -0.3}, {"order": "spins opposed in 1/3 of the Np–Np pairs at 5.77 Å", "energy_meV_per_magnetic_atom": -0.1}, {"order": "parallel spins", "energy_meV_per_magnetic_atom": 0}]}, "structure": {"cell": {"a": 5.77, "b": 5.787, "c": 9.975, "beta": 125.24}, "sites": [["Sr", "4e", 0.2427, 0.0303, 0.7489], ["Mg", "2a", 0, 0, 0], ["Np", "2d", 0.5, 0, 0.5], ["O", "4e", 0.1827, 0.2133, 0.4642], ["O", "4e", 0.249, 0.7185, 0.462], ["O", "4e", 0.3229, 0.0157, 0.2524]], "relaxed_in": "r²SCAN", "starting_structure": "a calculated one from the Alexandria database"}, "ground_state": {"method": "r²SCAN", "program": "dft", "energy_above_hull_meV_per_atom": 0}, "notes_on_the_results": {"notes": ["By their coarse meshes of k-points, the list's energies can be several meV off.", "The lowest orders that were compared lie within 1 meV per magnetic atom of each other, so in this method the crystal would order only below about 10 K, if at all, unless other pairs of spins couple more strongly.", "The magnetic order is undecided, since the lowest states are too close to rank with confidence. One of them has a net moment of 1.0 μB per formula unit, and the values are for another. Spins are opposed in 2/3 of the Np–Np pairs at 5.77 Å and in none at 8.15 Å. The spins form alternating (001) layers, 4.1 Å apart.", "This is the lowest state found from nine collinear starts. The list's distances and energies, per Np, are from rougher runs with fewer k-points, on the structure relaxed from parallel spins. With the full k-points, and relaxed only where that promised a gain, this state lies 0.3 meV per Np below parallel spins. Relaxing this order promised next to no gain, so its structure is the one to which the parallel start relaxed. The list leaves out the state without moments, which lies at +646."]}}